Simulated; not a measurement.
{"formula": "K2CuIn3Se6", "space_group": "C2/c", "property": "relaxed structure and ground state", "method": {"name": "r²SCAN0", "program": "dft", "in_general": "The crystal is relaxed with density functional theory in a plane-wave PAW code, using r²SCAN0, a hybrid of r²SCAN with a quarter of exact exchange, with spin. DFT starts from a learned potential's guess (PET-MAD or PET-OMat) where that lies near the starting structure, and from the starting structure too where the guess goes far. A few collinear magnetic orders are tried wherever a moment survives, and the relaxation keeps the starting symmetry unless such an order lowers it. All this is at 0 K, for perfectly ordered crystals, without zero-point energy, spin–orbit coupling, a Hubbard U or long-range dispersion forces. Here r²SCAN relaxes each crystal first and searches its magnetic orders. r²SCAN0 then relaxes it again on a coarser k-mesh, and its energy is corrected to the usual mesh by the change that r²SCAN shows between the two. In HSE06, where we tested it, that leaves an error of about 2 meV per atom in an insulator, and up to 20 in a metal. Where both functionals give a crystal no moments and a gap of over 0.15 eV, and r²SCAN shows that the coarser mesh displaces its structure, that is corrected in the same way.", "caveats": ["r²SCAN0 is meant for wide gaps. In our tests, those that it put under 5 eV were 0.8 eV too wide on average."]}, "values": {"volume_Å3_per_atom": 29.24, "density_g_per_cm3": 4.54, "formation_energy_eV_per_atom": -1.031, "band_gap_eV": 2.9, "least_direct_gap_eV": 2.9, "magnetic_order": "none"}, "structure": {"cell": {"a": 11.527, "b": 11.534, "c": 21.311, "beta": 97.81}, "sites": [["K", "8f", 0.0876, 0.1923, 0.0845], ["K", "8f", 0.1706, 0.4329, 0.4156], ["Cu", "8f", 0.249, 0.1871, 0.75], ["In", "4e", 0, 0.0613, 0.25], ["In", "4e", 0, 0.564, 0.25], ["In", "8f", 0.0345, 0.1876, 0.8858], ["In", "8f", 0.2162, 0.4368, 0.6141], ["Se", "8f", 0.086, 0.2981, 0.5399], ["Se", "8f", 0.1027, 0.4265, 0.1794], ["Se", "8f", 0.1192, 0.0581, 0.6796], ["Se", "8f", 0.1377, 0.1995, 0.3204], ["Se", "8f", 0.155, 0.3168, 0.8202], ["Se", "8f", 0.1916, 0.0761, 0.9601]], "relaxed_in": "r²SCAN0", "starting_structure": "a measured one from the Crystallography Open Database", "before_relaxation": {"space_group": "C2/c", "cell": {"a": 11.445, "b": 11.495, "c": 21.263, "beta": 97.68}, "sites": [["K", "8f", 0.0791, 0.1844, 0.0826], ["K", "8f", 0.1632, 0.4406, 0.4174], ["Cu", "8f", 0.2488, 0.1874, 0.75], ["In", "4e", 0, 0.061, 0.25], ["In", "4e", 0, 0.5635, 0.25], ["In", "8f", 0.0342, 0.1876, 0.8851], ["In", "8f", 0.2164, 0.4371, 0.6147], ["Se", "8f", 0.0756, 0.309, 0.5404], ["Se", "8f", 0.1019, 0.4243, 0.1793], ["Se", "8f", 0.1211, 0.058, 0.6795], ["Se", "8f", 0.137, 0.2011, 0.3208], ["Se", "8f", 0.1568, 0.3178, 0.8204], ["Se", "8f", 0.1812, 0.0665, 0.9599]]}}, "measured": ["Measured at an unlisted temperature: a = 11.445 Å, b = 11.495 Å, c = 21.263 Å and β = 97.68° (Ma et al., Inorganic Chemistry, 2003; COD 4313155). The relaxed volume is 1.3% larger. In the measured cell, the relaxed fractional coordinates put every atom within 0.18 Å of its measured place."], "notes_on_the_results": {"notes": ["Relaxed K₂CuIn₃Se₆: space group C2/c, 48 atoms in the primitive cell, 29.24 Å³ per atom, 4.54 g/cm³", "Neighbours: K1 and K2 have 7 Se at 3.33 to 3.90 Å [1 more Se at 4.47 to 4.48 Å]. Cu has 4 Se (2 at 2.47 and 2 at 2.49 Å) [CuSe₄ tetrahedron, angles 105 to 117°]. In1, In2, In3 and In4 have 4 Se at 2.57 to 2.58 Å [InSe₄ tetrahedron, angles 103 to 115°]. Se1 and Se6 have 2 In at 2.58 Å (104° apart) and 3 K (2 at 3.33 to 3.34 and 1 at 3.89 to 3.90 Å). Se2, Se3, Se4 and Se5 have 1 Cu at 2.47 to 2.49 Å, 2 In at 2.57 to 2.58 Å and 2 K at 3.36 to 3.52 Å.", "Formation energy: −1.031 eV per atom, from bcc K (space group Im-3m), fcc Cu (space group Fm-3m), tetragonal In (space group I4/mmm) and trigonal Se (space group P3_121).", "Magnetism: no moments.", "r²SCAN had relaxed the crystal to 29.52 Å³ per atom.", "Band gap (r²SCAN0): 2.90 eV, direct, at Γ. On this structure r²SCAN's gap is 1.25 eV, and direct. r²SCAN0 is meant for wide gaps. In our tests, those that it put under 5 eV were 0.8 eV too wide on average."]}, "run_times": {"this_calculation": ["The learned potential PET-MAD, first guess at the structure, which DFT may not use (48 atoms): 8 s on 4 vCPUs (AMD EPYC).", "r²SCAN single point, 4 runs (48 atoms): from 18 s (9 k-points, spin-polarised) to 75 s (64 k-points) on 16 vCPUs, summing to 3.0 min.", "r²SCAN single point, 2 runs (48 atoms, 4 k-points): 89 s to 2.0 min each on 4 vCPUs (Intel Xeon).", "r²SCAN relaxation, 3 runs (48 atoms): from 22 s (4 k-points, 4 steps) to 3.5 min (64 k-points, 8 steps) on 16 vCPUs (AMD EPYC), summing to 4.3 min.", "r²SCAN0 relaxation (48 atoms, 4 k-points, 10 steps): 4.7 min on 32 vCPUs (AMD EPYC).", "r²SCAN0 single point, 2 runs (48 atoms, 4 k-points): 40 to 47 s each on 32 vCPUs (AMD EPYC).", "r²SCAN single point with band energies, 2 runs (48 atoms, 9 k-points): 21 s (bands at 5 k-points) and 74 s (bands at 40 k-points) on 16 vCPUs (Intel Xeon).", "Together these used 5.9 vCPU-hours."]}}